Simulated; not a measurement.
{"formula": "Sr3RhAu2", "space_group": "Pnma", "property": "orbital make-up of the electronic states", "method": {"name": "r²SCAN, with Löwdin's projections of the states", "program": "our DFT code", "known_error": "In our tests on 61 crystals, our DFT code and VASP agreed within 0.05 eV on a centre and 1 point on a share nine times in ten, but another choice of orbitals often changes a share by 10 to 60% of itself, and typically moves a centre by 0.1 eV, or by 0.3 for an early metal's d and 0.7 for a metal's p."}, "notes": ["Our DFT code projects the states on free atoms' orbitals, made orthogonal by Löwdin's method, and our own script averages over energy, so counts and shares are approximate.", "A shell's centre is the mean energy of the middle 80% of its filled states, over all its element's atoms, and its marks are the means around their 10% and 90% points. Its count includes its share of the bonds, so a formally empty shell has one too.", "Energies are from the Fermi level, and states are counted down to −12 eV. A shell may have gaps between its marks, so its centre is a mean and needn't be a level. Weight in a distant band can pull a mark far out, and the centre too.", "Densities of states are of both spins, and are converged to about 5%, except beside narrow peaks and in dips. Those at the Fermi level are averaged over about 0.1 eV, so beside a steep edge they take in its tail.", "The rest of the states lies in shells that aren't named, such as most elements' outer s, or in no orbital, as between the atoms. Most metals' empty p shells aren't projected on, so their neighbours' counts and shares take in part of that weight.", "The empty d shell of Sr is projected on for the shares, and not for the counts.", "The d shell of Sr is wide enough to take in part of the neighbours' states, so its weight at the Fermi level can be too high.", "These states are calculated without spin–orbit coupling, which would split Au 5d."], "values": {"filled_shells": {"Rh 4d": {"electrons_per_atom": 9.0, "centre_eV": -1.54, "lower_mark_eV": -3.5, "upper_mark_eV": -0.9}, "Au 5d": {"electrons_per_atom": 9.8, "centre_eV": -4.61, "lower_mark_eV": -4.9, "upper_mark_eV": -4.1}}, "states_at_the_fermi_level_per_eV_per_atom": 0.61, "mean_states_per_eV_per_atom_in_ranges_from_the_fermi_level": {"−1.5 to 0 eV": 0.84, "−0.3 to 0 eV": 0.48, "0 to 0.3 eV": 0.57, "0 to 1.5 eV": 0.68}, "shares_at_the_fermi_level_percent": {"Sr 4d": 43, "Rh 4d": 17, "Au 5d": 4, "the rest": 36}, "states_at_the_fermi_level_per_eV_per_atom_of_its_element": {"Sr 4d": 0.53, "Rh 4d": 0.64, "Au 5d": 0.068}}, "structure": {"cell": {"a": 12.448, "b": 4.466, "c": 12.42}, "sites": [["Sr", "4c", 0.0485, 0.25, 0.1274], ["Sr", "4c", 0.2256, 0.25, 0.7942], ["Sr", "4c", 0.385, 0.25, 0.0516], ["Rh", "4c", 0.128, 0.25, 0.3704], ["Au", "4c", 0.3062, 0.25, 0.4933], ["Au", "4c", 0.4867, 0.25, 0.8102]], "relaxed_in": "r²SCAN", "starting_structure": "a calculated one from the Alexandria database"}, "ground_state": {"method": "r²SCAN", "program": "our DFT code", "energy_above_hull_meV_per_atom": 18, "magnetic_order": "none"}, "notes_on_the_results": {"notes": ["Within 1.5 eV of the Fermi level the density of states, per eV and atom and averaged over about 0.1 eV, is highest (2.57) at −1.45 eV. It stays above half of that from −1.93 to −1.23 eV, which reaches beyond those 1.5 eV. Within 1.5 eV of the Fermi level it is lowest (0.22) at −0.45 eV."]}, "run_times": {"this_property": ["Our DFT code, r²SCAN single point with density of states, 2 runs (24 atoms, 72 k-points, 540-point k-mesh for the density of states): 6.0 to 12 min each on 16 vCPUs (Intel Xeon).", "Of these, the runs added for the analysis of the shells (methods run: r²SCAN) used 3.1 vCPU-hours.", "Of these, the runs added for the analysis of the Fermi level (methods run: r²SCAN) used 97 vCPU-minutes.", "A calculation may also rest on runs that weren't added for it."]}}